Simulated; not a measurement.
{"formula": "TaCr3Al2C2", "space_group": "P3m1", "property": "magnetocrystalline anisotropy and orbital moments", "method": {"name": "r²SCAN with spin–orbit coupling, in the projected form, by second variation, summed by tetrahedra, without the spins' canting", "program": "dft", "known_error": "On 20 ferromagnetic metals in our tests, given their measured structures and orders, it had the measured easy direction for 16 and the anisotropy constant within a factor of two for 10, but another order can reverse its sign. r²SCAN has no unique form for spins that can tilt. On 60 random magnets with small cells, in the DFT code but with smearing, older PAW data and coarser k-meshes, the spin–orbit part in its multicollinear form, which we trust less, differed from the projected form's by a median of 21%, and had the other sign for 6."}, "notes": ["With so heavy an element, second variation can be a third off a self-consistent result.", "The anisotropy is for 0 K, and includes the dipolar energy. We haven't tested the orbital moments against measurements.", "The remaining notes are on the crystal's structure and ground state.", "r²SCAN puts the magnetic metals Cr, Fe and Co too low in energy beside many of their compounds, so one that has been made can seem unstable, most of all where that element is among its competing phases.", "r²SCAN can give a metal moments that are too large, or that the real one lacks, and can choose the wrong order."], "caution": "The crystal's structure or ground state is in some doubt; see the notes after the results.", "structure": {"cell": {"a": 2.929, "c": 13.09}, "sites": [["Ta", "1a", 0, 0, 0], ["Cr", "1a", 0, 0, 0.3332], ["Cr", "1b", "1/3", "2/3", 0.4961], ["Cr", "1b", "1/3", "2/3", 0.8166], ["Al", "1a", 0, 0, 0.6549], ["Al", "1b", "1/3", "2/3", 0.1753], ["C", "1c", "2/3", "1/3", 0.4139], ["C", "1c", "2/3", "1/3", 0.8962]], "relaxed_in": "r²SCAN", "starting_structure": "a calculated one from the Open Quantum Materials Database"}, "values": {"anisotropy_constant_MJ_per_m3": 1.54, "anisotropy_energy_meV_per_magnetic_atom": 0.31, "easy_axis": "[0.50 1 0.03]", "hard_axis": "a", "direction_is_clear_of_the_k_point_error": true, "orbital_moments_μB": {"spins along [0.50 1 0.03]": {"Ta": -0.02, "Cr1": 0.004, "Cr2": 0.001, "Cr3": 0.024}, "spins along [1 2 −3]": {"Ta": 0.001, "Cr1": 0.0, "Cr2": -0.003, "Cr3": 0.0}}}, "ground_state": {"method": "r²SCAN", "program": "dft", "energy_above_hull_meV_per_atom": 92, "magnetic_order": "antiferromagnetic"}, "notes_on_the_results": {"notes": ["In the calculated order, spins are opposed in 2/3 of the Cr1–Cr2 pairs at 2.72 Å and in 2/3 of the Cr1–Cr1 pairs at 2.93 Å. An element's sites are numbered as they come in the structure. The real crystal's pattern can be another.", "Spin–orbit coupling is added to the collinear state by second variation. In r²SCAN the spin moments within atomic spheres are Ta ±0.04, Cr1 ±1.19, Cr2 ±1.47, Cr3 ±1.54, Al1 ±0.04, C1 ±0.10, C2 ±0.05 μB.", "The easiest direction is [0.50 1 0.03]. Spins along [1 2 −3] cost 0.312 meV per magnetic atom more, and along a, the hardest, 0.421. The barrier between the first two is K = 1.54 MJ/m³, to within about 0.08 from the k-points and how they are summed. The order has less symmetry than the crystal, and this is for the domain whose spins are reversed by the shortest step along [110] and kept by that along a.", "In meV per magnetic atom, the energy along [1 2 −3] less that along [0.50 1 0.03] is made of +0.294 from spin–orbit coupling in second variation with smearing, +0.034 from removing the smearing and −0.016 from the dipolar fields between the atoms (without a sample's shape). Half the change in each element's spin–orbit energy is Ta +0.308, Cr −0.011, Al +0.001, C +0.000. That splits what two elements cause together equally between them, and would add up to the first part if second order were exact.", "Orbital moments are means over a site's atoms, projected on orthogonalised (Löwdin) atomic orbitals, in second variation, and positive where parallel to the atom's spin.", "The dipolar part is summed over the spin density of the run without spin–orbit coupling. It leaves out each atom's field on itself, taking an atom to be all the points that lie nearest to it. With touching spheres as the atoms, it would be −0.018 meV per magnetic atom, in place of −0.016.", "In its projected form, r²SCAN sees the spin density only along the direction that is being tested, so a tilt of the spins away from that direction has no exchange field. Symmetry lets the spins cant when they lie along some of these directions. The projected form leaves out the energy of that canting, which can exceed the whole anisotropy, and reverse its sign.", "The finest k-mesh has 2,592 points. The directions' energies are summed on it by tetrahedra, which have no smearing but converge more slowly with the k-mesh. The density, the spin and orbital moments and the elements' shares have a Gaussian smearing of 0.1 eV. The PAW data and the cutoff, of 528 eV, are the defaults of the DFT code.", "The remaining notes are on the crystal's structure and ground state.", "In its magnetic order, a distortion strains the crystal by up to 0.6% and shifts atoms by up to 0.04 Å, which is averaged out in the structure that is given."]}, "run_times": {"this_property": ["r²SCAN single point (16 atoms, 324 k-points, spin-polarised): 59 s on 8 vCPUs (Intel Xeon).", "NumPy and SciPy, dipolar sum over the spin density: 5 s on 8 vCPUs (Intel Xeon).", "r²SCAN single point with force-theorem magnetic anisotropy, continued from the converged state, 2 runs (16 atoms, 324 k-points, spin-polarised): 2.7 min and 12 min (2,592-point k-mesh for the non-self-consistent bands) on 8 vCPUs (Intel Xeon).", "Together these used 2.1 vCPU-hours."]}}